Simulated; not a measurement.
{"formula": "NaCuTe", "space_group": "P4/nmm", "property": "band gap", "method": {"name": "HSE06, without phonons or spin–orbit coupling, but for the values that name the coupling", "program": "dft", "known_error": "In our tests on 80 compounds of Cu or Ag, HSE06 missed the measured gap by 0.35 eV on average, and was usually too narrow."}, "notes": ["The change that spin–orbit coupling makes to the gap is from HSE06 made self-consistent with it.", "The remaining notes are on the crystal's structure and ground state.", "A real form can lie above another if it is made at high pressure or temperature. DFT can also misrank two forms, as r²SCAN puts rutile above anatase, and hcp Co above bcc."], "caution": "The crystal's structure or ground state is in some doubt; see the notes after the results.", "structure": {"origin_choice": 2, "cell": {"a": 4.361, "c": 7.106}, "sites": [["Na", "2c", 0.25, 0.25, 0.3261], ["Cu", "2a", 0.75, 0.25, 0], ["Te", "2c", 0.25, 0.25, 0.7781]], "relaxed_in": "r²SCAN", "starting_structure": "a measured one from the Crystallography Open Database"}, "values": {"band_gap_eV": 1.68, "gap_type": "direct", "valence_top_at": "Γ", "conduction_bottom_at": "Γ", "least_direct_gap_eV": 1.68, "band_gap_with_spin_orbit_eV": 1.46, "least_direct_gap_with_spin_orbit_eV": 1.46}, "ground_state": {"method": "r²SCAN", "program": "dft", "energy_above_hull_meV_per_atom": 34, "band_gap_eV": 1.23, "band_gap_with_spin_orbit_eV": 1.07, "magnetic_order": "none"}, "notes_on_the_results": {"notes": ["The remaining notes are on the crystal's structure and ground state.", "Another structure of this formula, one built by analogy with a form of KCuTe, in space group P6_3/mmc, lies 16 meV per atom below the crystal."]}, "run_times": {"this_property": ["HSE06 single point with band energies (6 atoms, 108 k-points, bands at 3 k-points): 12 s on 16 vCPUs (Intel Xeon).", "HSE06 single point (6 atoms, 32 k-points): 15 s on 16 vCPUs (Intel Xeon).", "HSE06+SOC single point (6 atoms, 32 k-points): 22 s on 16 vCPUs (AMD EPYC 9R45).", "Together these used 13 vCPU-minutes."]}}